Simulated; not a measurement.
{"formula": "C18H54B2P2Si4", "space_group": "P-1", "property": "spin–orbit splittings at the band edges", "method": {"name": "r²SCAN with spin–orbit coupling", "program": "dft", "known_error": "In our tests on 11 semiconductors with no atom heavier than tellurium, r²SCAN's split-off energies were typically 5% under the measured ones (in Carrier and Wei, arXiv:cond-mat/0403409), while its gaps are usually too narrow, and its spin splittings have had only one test against measurement (Sakano et al., arXiv:1205.3005)."}, "notes": ["The bands, and so the gap, were made self-consistent with spin–orbit coupling, with no atom moved.", "The crystal has an inversion, which with time reversal keeps every level twofold, so no band's spins are split.", "Coordinates of k are in the reciprocal axes of the conventional cell.", "The remaining notes are on the crystal's structure and ground state.", "In a crystal of molecules, the gap in r²SCAN+rVV10 was typically 35 to 45% narrower than by G₀W₀ in our tests."], "values": {"r²SCAN_gap_without_the_coupling_eV": 5.87, "r²SCAN_gap_with_the_coupling_eV": 5.87, "valence_top_at": "near k = (0.02, 0.29, −0.4)", "conduction_bottom_at": "Γ", "valence_spin_splitting_meV": 0, "valence_spin_splitting_coefficient_α_eV_Å": 0, "conduction_spin_splitting_meV": 0, "conduction_spin_splitting_coefficient_α_eV_Å": 0}, "structure": {"cell": {"a": 6.477, "b": 8.566, "c": 12.975, "alpha": 82.28, "beta": 84.52, "gamma": 78.19}, "sites": [["Si", "2i", 0.1241, 0.4683, 0.1639], ["Si", "2i", 0.2855, 0.0853, 0.2003], ["B", "2i", 0.3857, 0.752, 0.6426], ["C", "2i", 0.0214, 0.4257, 0.0411], ["C", "2i", 0.0775, 0.0231, 0.1335], ["C", "2i", 0.083, 0.3727, 0.7785], ["C", "2i", 0.171, 0.2784, 0.2609], ["C", "2i", 0.1989, 0.1733, 0.4818], ["C", "2i", 0.2327, 0.4934, 0.4118], ["C", "2i", 0.3738, 0.5469, 0.1275], ["C", "2i", 0.3691, 0.9106, 0.301], ["C", "2i", 0.483, 0.8842, 0.8926], ["P", "2i", 0.3117, 0.2928, 0.3729], ["H", "2i", 0.0158, 0.2968, 0.7351], ["H", "2i", 0.0572, 0.9921, 0.8113], ["H", "2i", 0.0103, 0.2662, 0.2925], ["H", "2i", 0.0184, 0.1052, 0.0665], ["H", "2i", 0.0265, 0.2007, 0.4823], ["H", "2i", 0.0616, 0.5321, 0.4175], ["H", "2i", 0.1235, 0.6219, 0.9371], ["H", "2i", 0.1347, 0.3293, 0.0076], ["H", "2i", 0.143, 0.9064, 0.1062], ["H", "2i", 0.1682, 0.2932, 0.8404], ["H", "2i", 0.199, 0.4268, 0.7266], ["H", "2i", 0.2473, 0.2027, 0.554], ["H", "2i", 0.2547, 0.0452, 0.478], ["H", "2i", 0.2334, 0.8799, 0.3506], ["H", "2i", 0.2935, 0.4917, 0.4877], ["H", "2i", 0.3025, 0.5793, 0.357], ["H", "2i", 0.3426, 0.6552, 0.0718], ["H", "2i", 0.3164, 0.8873, 0.6629], ["H", "2i", 0.3344, 0.7297, 0.5587], ["H", "2i", 0.3409, 0.652, 0.7121], ["H", "2i", 0.3761, 0.8273, 0.857], ["H", "2i", 0.4394, 0.5778, 0.1947], ["H", "2i", 0.3934, 0.9988, 0.9148], ["H", "2i", 0.44, 0.8071, 0.2597], ["H", "2i", 0.4673, 0.1912, 0.0358], ["H", "2i", 0.496, 0.4593, 0.0914], ["H", "2i", 0.4861, 0.9291, 0.3507]], "relaxed_in": "r²SCAN+rVV10", "starting_structure": "a measured one from the Crystallography Open Database"}, "ground_state": {"method": "r²SCAN+rVV10", "program": "dft", "energy_above_hull_meV_per_atom": 65, "magnetic_order": "none"}, "notes_on_the_results": {"notes": ["Without the coupling, the valence edge at the zone-boundary point k = (0, 0, 0.5) has three levels within 222 meV. With it, the second pair of levels there lies 210 meV lower than the first, and the third 222 meV lower. The closest fit to one threefold level has a split-off energy of under 1 meV. That doesn't count as a value, since unrelated levels can fit so small an energy by chance.", "Without the coupling, the conduction edge isn't a threefold level that lies clear of the other bands, so it gets no split-off energy.", "The remaining notes are on the crystal's structure and ground state.", "Its volume ends 7% smaller than in the measured structure from which it began. The calculation leaves out thermal and zero-point expansion."]}, "run_times": {"this_property": ["r²SCAN single point, 2 runs (80 atoms): 6 s (18 k-points) and 16 s (72 k-points) on 16 vCPUs (AMD EPYC).", "r²SCAN single point with band energies, 3 runs (80 atoms, 18 k-points): from 8 s (bands at 15 k-points) to 19 s (bands at 71 k-points) on 16 vCPUs (AMD EPYC), summing to 43 s.", "r²SCAN+SOC single point with band energies (80 atoms, 18 k-points, with a search for the band edges over many further k-points): 25 s on 16 vCPUs (AMD EPYC).", "Together these used 24 vCPU-minutes."]}}